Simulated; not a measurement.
{"formula": "NaHSO4·H2O", "space_group": "Cc", "property": "surface energy and band edges", "of": {"face": "(1 1 0)", "terminations": ["NaH, with O at 0.49 Å beneath it as cut", "Na, with O at 0.64 Å beneath it as cut"]}, "method": {"name": "r²SCAN on a slab", "program": "dft"}, "notes": ["The cut breaks 14.5 Na–O (2.36 to 2.43 Å) bonds per nm², besides 2.4 H···O (1.91 Å) hydrogen bonds, for the two new faces together.", "The slab's two sides differ, so its energy and stress are their means, and any pair of numbers is in the order of the terminations.", "The slab is bare and stoichiometric. A learned potential (PET-OMat) chose its cut.", "The remaining notes are on the crystal's structure and ground state.", "The gap in r²SCAN is typically 20 to 30% too narrow, by our tests."], "caution": "Some of these results are doubtful; see the notes after them.", "structure": {"cell": {"a": 7.78, "b": 7.724, "c": 7.972, "beta": 117.27}, "sites": [["Na", "4a", 0, 0.0269, 0], ["H", "4a", 0.0531, 0.2599, 0.2955], ["H", "4a", 0.342, 0.3016, 0.7125], ["H", "4a", 0.3827, 0.0402, 0.4963], ["S", "4a", 0.0174, 0.3818, 0.7487], ["O", "4a", 0.0895, 0.2417, 0.6767], ["O", "4a", 0.1592, 0.4815, 0.3383], ["O", "4a", 0.3399, 0.0321, 0.0749], ["O", "4a", 0.4291, 0.1797, 0.3651], ["O", "4a", 0.4729, 0.3433, 0.7513]], "relaxed_in": "r²SCAN", "starting_structure": "a measured one from the Crystallography Open Database", "slab": {"atoms": 60, "thickness_A": 15.5, "surface_cell": {"a": 5.48, "b": 7.97, "gamma": 71.0}}}, "values": {"mean_surface_energy_J_per_m2": null, "ionisation_energy_eV": null, "electron_affinity_eV": null}, "ground_state": {"method": "r²SCAN", "program": "dft", "energy_above_hull_meV_per_atom": 0, "magnetic_order": "none"}, "notes_on_the_results": {"notes": ["As cut, the slab has an electric field inside, from a polar cut or from charge that passes between its sides, and it wasn't relaxed. Another termination of this face needn't have one. Such a field tilts a slab's levels, and makes its energy depend on its thickness. So its figures are unreliable, and none is given as a value."], "on_the_method": {"known_error": "None applies, since it gives no value."}}, "run_times": {"this_property": ["The learned potential PET-OMat, first guess at the structure, which DFT may not use (20 atoms): 13 s on 4 vCPUs (AMD EPYC).", "The learned potential PET-OMat, screening and relaxations of candidate slabs, 5 runs (at most 128 atoms): from 3.1 min (1 face) to 13 min (12 faces) on 16 vCPUs (AMD EPYC), summing to 37 min.", "r²SCAN relaxation in a fixed cell, 6 runs (cell with vacuum): from 38 s (60 atoms, 9 k-points, 7 steps) to 1.8 min (120 atoms, 6 k-points, 16 steps) on 16 vCPUs (AMD EPYC), summing to 5.8 min.", "r²SCAN single point, 18 runs: from 17 s (60 atoms, 9 k-points, cell with vacuum) to 5.5 min (120 atoms, 49 k-points, cell with vacuum) on 16 vCPUs (AMD EPYC), summing to 17 min.", "r²SCAN single point, 7 runs: from 14 s (20 atoms, 56 k-points) to 43 s (60 atoms, 4 k-points, cell with vacuum) on 4 vCPUs, summing to 2.8 min.", "r²SCAN single point with band energies, 3 runs (9 k-points, bands at 20 k-points, cell with vacuum): from 64 s (100 atoms) to 88 s (120 atoms) on 16 vCPUs (AMD EPYC), summing to 3.6 min.", "r²SCAN single point with band energies, 2 runs (20 atoms, bands at 1 k-point): 12 s (30 k-points) and 12 s (45 k-points) on 4 vCPUs (AMD EPYC).", "HSE06 single point with band energies (20 atoms, 30 k-points, bands at 1 k-point): 15 s on 16 vCPUs (AMD EPYC).", "HSE06 single point, 3 runs (4 k-points, cell with vacuum): from 23 s (60 atoms) to 50 s (80 atoms) on 16 vCPUs (AMD EPYC), summing to 1.9 min.", "Together these used 18 vCPU-hours.", "These runs were for 8 cuts of its faces together."]}}